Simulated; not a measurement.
{"formula": "ThO2", "space_group": "Fm-3m", "property": "Bader charges", "method": {"name": "r²SCAN, with Bader's analysis of the density", "program": "our DFT code", "known_error": "In our tests on over 100 crystals, our DFT code's and VASP's mean charges of an element differed by 0.01 e in the median, and by about 0.3 e at most, in perchlorates, where our DFT code's match a calculation with all the electrons."}, "notes": ["A Bader charge is not an oxidation state: in a salt it's usually smaller, and in an alloy it also counts how the atoms share the space.", "Our own script averages the atoms' charges, and gives any maximum of the density on a bond between two like atoms of a non-metal or metalloid to those atoms.", "The values leave out spin–orbit coupling.", "The remaining notes are on the crystal's structure and ground state.", "The gap in r²SCAN is typically 20 to 30% too narrow, by our tests."], "values": {"mean_charges_e": {"Th": 2.77, "O": -1.39}, "mean_basin_volumes_Å3": {"Th": 17.2, "O": 13.4}}, "structure": {"cell": {"a": 5.602}, "sites": [["Th", "4a", 0, 0, 0], ["O", "8c", 0.25, 0.25, 0.25]], "relaxed_in": "r²SCAN", "starting_structure": "a measured one from the Crystallography Open Database"}, "ground_state": {"method": "r²SCAN", "program": "our DFT code", "energy_above_hull_meV_per_atom": 0, "magnetic_order": "none"}, "run_times": {"this_property": ["Our DFT code, r²SCAN single point with Bader charges (3 atoms, 1,024 k-points): 4 s on 4 vCPUs (AMD EPYC)."]}}